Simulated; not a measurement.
{"formula": "AgBS2", "space_group": "R3c", "property": "self-trapping of a carrier as a small polaron", "of": {"carrier": "hole"}, "method": {"name": "r²SCAN supercell at one k-point, searched from several distortions in PBEsol, with the carrier's self-interaction avoided by taking its energy from an orbital of the distorted, neutral cell and its forces from a run with a twentieth of it", "program": "VASP 6.6.1, with our DFT code for the permittivities", "known_error": "In 34 cases in oxides and halides, of which only three were free holes, it agreed with measurement on whether a carrier traps itself."}, "notes": ["A starting distortion around a single atom was calculated for Ag and S, and for no other element.", "The remaining notes are on the crystal's structure and ground state.", "r²SCAN puts Cu's and Ag's filled d levels too high, so such a compound's gap is typically 0.6 to 1.1 eV too narrow, and can close."], "caution": "The crystal's structure or ground state is in some doubt; see the notes after the results.", "structure": {"cell": {"a": 15.517, "c": 7.322}, "sites": [["Ag", "18b", 0.0131, 0.4686, 0], ["B", "18b", 0.021, 0.1208, 0.6265], ["S", "18b", 0.0429, 0.2461, 0.6417], ["S", "18b", 0.131, 0.0229, 0.1217]], "relaxed_in": "r²SCAN", "starting_structure": "a guess, made by putting other elements into another crystal's structure, and relaxing or resizing it with learned potentials"}, "values": {"trapping_energy_eV": 0.0}, "ground_state": {"method": "r²SCAN", "program": "our DFT code", "energy_above_hull_meV_per_atom": 0, "magnetic_order": "none"}, "notes_on_the_results": {"notes": ["The supercell has 48 atoms, and its images lie 10.2 Å apart. In that cell, at one mean-value k-point, away from Γ, VASP relaxed six starting distortions with PBEsol, in which none bound the hole, and then the likeliest of them with r²SCAN. In r²SCAN, at that k-point, the undistorted cell's highest filled orbital is 51% on Ag and 46% on S, counting only what lies within spheres about the atoms.", "No self-trapped hole was found. From the likeliest starting structure it spread too far to count as localised in both functionals, even when the forces that it exerts on the atoms were artificially increased. So the trapping energy is given as 0. A large polaron, wider than the cell, isn't ruled out.", "The remaining notes are on the crystal's structure and ground state.", "Only estimates put some other structures of this formula higher, so one may still be lower. They rest partly on stored DFT results in our DFT code's r²SCAN+rVV10, shifted by a fit to the scale of our DFT code's r²SCAN, and partly on a structure that a learned potential relaxed, and DFT didn't."]}, "run_times": {"this_property": ["Our DFT code, r²SCAN single point (24 atoms, 28 k-points): 29 s on 4 vCPUs (Intel Xeon).", "Our DFT code, r²SCAN DFPT Γ-point phonons, permittivity and Born charges with their ground state (24 atoms, 32 k-points, further k-points of its own for the field's response): 95 s on 16 vCPUs (AMD EPYC)."]}}